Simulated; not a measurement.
{"formula": "Sr8AsN4", "space_group": "F-43m", "property": "magnetic ground state among collinear orders", "method": {"name": "r²SCAN+rVV10", "program": "dft", "known_error": "On insulators without a U in our tests, it told rightly whether a magnet has a net moment or is an antiferromagnet in 124 of 135, missed measured ordered moments by 0.4 μB on average, and gave an order to 9 of 22 that really have none. Its competing phases and elements may have used any of our builds. Put on one zero, their energies agreed within 0.13 meV per atom in nine of ten, but about one magnetic run in fifty ended in another state."}, "notes": ["The moments are spins alone, and a site's is that within a sphere whose radius is about 0.4 of its atom's shortest bond.", "A label such as Sr2 counts that element's sites, in the structure's order."], "caution": "Some of these results are doubtful; see the notes after them.", "values": {"magnetic_order": "antiferromagnetic", "kind_of_order_is_decided_in_this_method": true, "net_moment_μB_per_formula_unit": 0.0, "site_moments_μB": {"Sr2": [0.02, -0.02], "N": [0.01, -0.01]}, "list_of_orders": [{"order": "the ground state's order (spins opposed in 2/3 of the Sr2–Sr2 pairs at 3.46 Å)", "energy_meV_per_magnetic_atom": -3.0}, {"order": "spins opposed in half of the Sr2–Sr2 pairs at 3.46 Å", "energy_meV_per_magnetic_atom": -2.8}, {"order": "parallel spins", "energy_meV_per_magnetic_atom": 0}]}, "structure": {"cell": {"a": 11.297}, "sites": [["Sr", "16e", 0.1457, 0.1457, 0.1457], ["Sr", "16e", 0.6083, 0.6083, 0.6083], ["As", "4a", 0, 0, 0], ["N", "16e", 0.378, 0.378, 0.378]], "relaxed_in": "r²SCAN+rVV10", "starting_structure": "a calculated one from the Alexandria database"}, "ground_state": {"method": "r²SCAN+rVV10", "program": "dft", "energy_above_hull_meV_per_atom": 108}, "notes_on_the_results": {"notes": ["By their coarse meshes of k-points, the list's energies can be several meV off.", "Another structure of this formula, one from Alexandria in space group C2/m, lies 56 meV per atom below the crystal.", "Spins are opposed in 2/3 of the Sr2–Sr2 pairs at 3.46 Å and in none at 4.53 Å. Each spin is spread over several atoms or lies between them. The spin density's absolute value adds up to 0.95 μB per formula unit, and the moments within atomic spheres, without their signs, to 0.10. The state that counts as parallel spins has a net moment of 0.99 μB per formula unit.", "This is the lowest state found from eight collinear starts. The list's distances and energies, per magnetic atom, are from rougher runs with fewer k-points, on the structure relaxed from parallel spins. With the full k-points, and relaxed only where that promised a gain, this state lies 3.0 meV per magnetic atom below parallel spins. Relaxing this order promised next to no gain, so its structure is the one to which the parallel start relaxed. Most of the moment lies outside the spheres of the atoms that count as magnetic, so these energies aren't couplings between those atoms' spins. The list leaves out the starts that lost their opposed spins, or that were compared only on other k-points. In the list, the state at 0 is a metal. The atoms that count as magnetic here are half of the Sr."]}}